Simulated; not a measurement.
{"formula": "K2CoCr4O14·2H2O", "space_group": "P-1", "property": "effective masses", "method": {"name": "r²SCAN+U without spin–orbit coupling or phonons, as the bare bands' conductivity masses, averaged over each edge's carriers at 300 K", "program": "The DFT code and BoltzTraP2 26.3.1"}, "notes": ["A carrier's mass is the harmonic mean over directions.", "The distance to the next band is the least at one k-point, among the states within 0.1 eV of the edge.", "A density-of-states mass is that of one band with both spins which would hold as many carriers.", "The moments are held in their order, which a real crystal may have lost at 300 K. Another order, even of nearly the same energy, can halve or double a heavy mass.", "Values are capped at 50 mₑ. A heavier mass is only rough, and the interpolation's noise can make it far too light.", "These masses can depend strongly on the U, and with the same U two codes differed by a quarter in one of our tests. Real carriers in such a crystal may hop as small polarons, which are left out.", "Coordinates of k are in the reciprocal axes of the conventional cell.", "The remaining notes are on the crystal's structure and ground state.", "In our tests on oxides, the gap in r²SCAN with a U missed measured ones by 0.5 eV on average, and was about as often too wide as too narrow.", "r²SCAN+U can choose the wrong magnetic order, or give one to a crystal that really has none."], "caution": "Some of these results are doubtful; see the notes after them.", "values": {"electron_mass_mₑ": 8.7, "electron_masses_by_direction_mₑ": {"at 13° from [1−10]": 5.3, "at 5° from [110]": 7.1, "at 2° from the normal to the ab plane": "over 50"}, "electron_density_of_states_mass_mₑ": 8.5, "effective_density_of_conduction_states_at_300_K_per_cm3": 6.2e+20, "conduction_bottom_at": "zone-boundary point k = (0, 0, 0.5)", "distance_to_the_next_conduction_band_of_its_spin_eV": 0.01, "distance_to_the_conduction_bottom_of_the_other_spin_eV": 0.01, "hole_mass_mₑ": "over 50", "hole_masses_by_direction_mₑ": {"at 7° from the normal to the ac plane": 36, "at 5° from a": "over 50", "at 8° from the normal to the ab plane": "over 50"}, "hole_density_of_states_mass_mₑ": 11, "effective_density_of_valence_states_at_300_K_per_cm3": 9.2e+20, "valence_top_at": "zone-boundary point k = (0.5, 0.5, 0.5)", "distance_to_the_next_valence_band_of_its_spin_eV": 0.11, "distance_to_the_valence_top_of_the_other_spin_eV": 0.33}, "structure": {"cell": {"a": 6.751, "b": 7.704, "c": 7.839, "alpha": 88.67, "beta": 81.05, "gamma": 64.08}, "sites": [["K", "2i", 0.2943, 0.2578, 0.3275], ["Co", "1a", 0, 0, 0], ["Cr", "2i", 0.2562, 0.7979, 0.3381], ["Cr", "2i", 0.276, 0.4984, 0.8388], ["O", "2i", 0.0313, 0.7888, 0.4269], ["O", "2i", 0.164, 0.7176, 0.9213], ["O", "2i", 0.1526, 0.4768, 0.6887], ["O", "2i", 0.2055, 0.9499, 0.1833], ["O", "2i", 0.2446, 0.0474, 0.8318], ["O", "2i", 0.2775, 0.3456, 0.9834], ["O", "2i", 0.3707, 0.8599, 0.4734], ["O", "2i", 0.4434, 0.5622, 0.252], ["H", "2i", 0.1867, 0.096, 0.7252], ["H", "2i", 0.2606, 0.1537, 0.8856]], "relaxed_in": "r²SCAN+U (U = 2.3 eV on Co and 1 eV on Cr)", "starting_structure": "a calculated one from the Materials Project"}, "ground_state": {"method": "r²SCAN+U", "program": "dft", "energy_above_hull_meV_per_atom": 2, "magnetic_order": "ferromagnetic", "kind_of_order_is_decided_in_this_method": false}, "notes_on_the_results": {"notes": ["Electrons, whose edge lies at the zone-boundary point k = (0, 0, 0.5): 5.28 mₑ at 13° from [1−10], 7.07 at 5° from [110] and 75 at 2° from the normal to the ab plane, with a harmonic mean of 8.72. Their density-of-states mass, that of one band with both spins which would hold as many carriers as all their valleys do, is 8.47 mₑ. At the edge's own wavevector, the next band of its spin lies 0.15 eV higher. Among the states within 0.1 eV of the edge, that vertical distance falls to about 0.01 eV. The other spin's edge lies about 0.01 eV higher.", "Holes, whose edge lies at the zone-boundary point k = (0.5, 0.5, 0.5): 36.4 mₑ at 7° from the normal to the ac plane, 56 at 5° from a and 140 at 8° from the normal to the ab plane, with a harmonic mean of 57. Their density-of-states mass, that of one band with both spins which would hold as many carriers as all their valleys do, is 11.0 mₑ. At the edge's own wavevector, the next band of its spin lies 0.16 eV lower. Among the states within 0.1 eV of the edge, that vertical distance falls to about 0.11 eV. The other spin's edge lies about 0.33 eV lower.", "The remaining notes are on the crystal's structure and ground state.", "The magnetic order is undecided, since the lowest states are too close to rank with confidence."], "on_the_method": {"known_error": "We have no test on magnets or on bands as narrow as its electrons' and holes', whose masses depend strongly on the functional and the U, and whose real carriers often hop as small polarons."}}, "run_times": {"this_property": ["r²SCAN+U single point with band energies, 4 runs (27 atoms, 120 k-points, spin-polarised): from 67 s (bands at 86 k-points) to 1.7 min (bands at 320 k-points) on 16 vCPUs (AMD EPYC), summing to 5.2 min.", "BoltzTraP2, band interpolation and Boltzmann transport (27 atoms, 17 bands, 288 irreducible k-points): 8 s on 4 vCPUs (AMD EPYC).", "Together these used 84 vCPU-minutes."]}}